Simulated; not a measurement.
{"subject": "A step of wet etching: the Si–Si bond of Si(OH)₃–SiH₃, attacked in water by HF, with 1 further water molecule", "context": "The cluster is a free molecule that stands for one site of silicon, with no lattice to hold it. The etchant is met in dilute HF. Clusters and etchants are crossed systematically, so this needn't be a workable etch, and one step's rate isn't a film's etch rate.", "cluster_smiles": "O[Si:1](O)(O)[SiH3:2]", "etchant_smiles": "[FH:3]", "numbered_atoms": "1 is the centre, 2 leaves it, and 3 or an atom like it attacks. Protons on N, O, S and halogens are free to move, so the names are of the starting forms.", "total_charge": 0, "method": {"search": "A learned potential (OrbMol-v2), with a correction for the solvent that we fitted to DFT, searched at random for the complexes, intermediates and saddles, with protons passing directly or by way of the other molecules. It kept only paths on which the named etchant breaks the named bond, though a water may bind the centre too, and which leave the cluster's other bonds whole. So an attack by another of the molecules, on another bond or on a capping group may be faster. Most of that search ran on a quicker network that we taught to copy the potential, which then refined the lowest. All structures are closed shells, so no path by way of radicals, or of the solid's own electrons and holes, was searched.", "structures_and_vibrations": "B3LYP-D4 in PySCF, in a C-PCM continuum of water with SMD's radii (but at least 2 Å for metals), then converged the lowest candidates, followed each saddle downhill to both its ends by relaxations in short steps, and gave the vibrations, by differences of its forces. Its basis is def2-SVP on H to F, and def2-TZVP on heavier atoms without the main groups' f functions, with diffuse functions on N, chalcogens and halogens. Every structure, vibration and energy here is from DFT or beyond. ", "energies": "Final energies are single points by PySCF, in the def2-TZVPD basis with density fitting, in SMD's continuum of water at 25 °C, with SMD18's radii for Br and I and at least 2 Å for each metal. Elements past Kr have def2's scalar-relativistic core potentials, and there is no other relativity, no spin–orbit coupling and no counterpoise correction. The second continuum is C-PCM, with 1.2 times the van der Waals radii (1.32 Å for H, and at least 2.4 Å for metals) and no surface tensions. The values in a vacuum are on the same structures. There most ions with two or more negative charges don't bind their last electrons, which only the basis holds in. CCSD(T) is a composite estimate of its basis limit in a vacuum, with ωB97M-V's solvation energy added: Hartree–Fock in quadruple zeta, MP2's correlation extrapolated from triple and quadruple zeta (both by PySCF), and Psi4's DLPNO-CCSD(T) less its local MP2 in triple zeta, with its normal cut-offs, but for a tight one on pairs and looser ones on triples. The bases are jun-cc-pV(n+d)Z for H, B to F and Al to Cl, cc-pwCVnZ for the d block, and aug-cc-pwCVnZ less its highest diffuse shell for the heavier p block, with core potentials from Cu on. The d block's outer cores and the heavier p block's d shells are correlated, and other cores are frozen. On 14 small reactions of ours, the local approximation was 0.014 eV (0.6% of their mean size) from canonical CCSD(T) on average, and at most 0.04 eV (3%), and bound every complex a little too weakly.", "charges_and_bond_orders": "Charges, Wiberg's bond orders (both in intrinsic atomic orbitals) and frontier levels are ωB97M-V's in SMD. Atoms are numbered by their lines in that point's own structure, and angles are in degrees.", "free_energies": "A free energy adds to each method's energy the zero-point and thermal terms of a rigid rotor and harmonic oscillator, with Grimme's free-rotor entropy for soft modes, at 1 mol/L. Each state is the lowest arrangement that was found for it, with no symmetry number or entropy of conformers, so values are for one bond. Changes of conformer and of hydrogen bonds, the moves of protons away from an intermediate's centre or within the reactants' and products' complexes, and a metal's uptake of water are all taken to be fast.", "barriers_and_rates": "The barrier is the largest rise in free energy along the path, from the separate reactants, their complex, or any intermediate that is reached before that rise's top. B3LYP-D4, with estimated thermal terms, judges which minima off the path are so reached. But where such a minimum seemed deep enough to raise the barrier, and its way in lay within about 30 kJ/mol of that top, ωB97M-V at 25 °C settles it for all methods. Every method's barrier is along the path that is lowest by ωB97M-V, which needn't be its own lowest. Rates are Eyring's, with no tunnelling or recrossing. The continuum is that of pure water at 25 °C at every temperature, which is a rough stand-in for a hot or concentrated bath, and its own entropy is counted in the energy. Bringing molecules together costs a gas's entropy here, so a barrier from the separate reactants probably grows too fast with temperature, by roughly 15 kJ/mol in 100 K, and these rates give no reliable activation energy."}, "known_errors": "These calculations missed their check against measurements, in every method. On 31 measured rates of molecules in water, ωB97M-V's barriers are 13 kJ/mol (17%) off on average, which is over a hundredfold in rate. It orders 49 of 53 clearly different pairs of molecules' rates rightly, but its differences are about as far off as the measured ones are large. Against 19 etch rates of Si, Ge and their compounds, each taken as one site's barrier, it's 27 kJ/mol (30%) off, and orders only 16 of 21 clear pairs rightly, so it doesn't predict selectivities. Its 22 activation energies are 30 kJ/mol (51%) too low on average. No molecule tested an oxidation, fluoride's attack on Si, or any bond of Si or Ge but Si–O, and nothing tested HfO₂, ZrO₂, a low-k film or any III–V compound but AlN. For Si–Si and Si–H bonds, ωB97M-V's barriers are 4 kJ/mol (5%) off on average against five etch rates of silicon, in baths with no oxidant. In our own tests, three new searches in place of the one, with an earlier and less thorough way of following them up, moved 102 barriers by 4 kJ/mol (6%) on average, 13 of them by over 10, and by at most 26. Converging and vibrating the structures again in a triple-zeta basis on every atom moved 21 smaller cases' barriers by 1.2 kJ/mol (1.4%) on average, and by at most 4. The forces leave out the grid's response. Adding it, on a finer grid, moved 34 structures' free energies by 0.3 kJ/mol on average (0.4% of a typical barrier), and by at most 3.", "separate_reactants": {"about": "The zero of every level is the cluster alone at 1 mol/L, and the etchant together with its waters at 1 mol/L, each in the continuum.", "cluster": {"centre": "Si2", "centre's_charge": 1.56, "centre's_neighbours": [{"atoms": "Si2–Si5", "group": "SiH₃, which leaves", "length_ang": 2.341, "bond_order": 0.9, "charge": 0.3}, {"atoms": "Si2–O1", "group": "OH", "length_ang": 1.649, "bond_order": 0.74, "charge": -0.91, "hydrogen_bonds_accepted": 0, "angle_from_the_leaving_atom": 114}, {"atoms": "Si2–O3", "group": "OH", "length_ang": 1.648, "bond_order": 0.76, "charge": -0.91, "hydrogen_bonds_accepted": 0, "angle_from_the_leaving_atom": 105}, {"atoms": "Si2–O4", "group": "OH", "length_ang": 1.649, "bond_order": 0.74, "charge": -0.91, "hydrogen_bonds_accepted": 0, "angle_from_the_leaving_atom": 114}], "highest_filled_eV": -10.131, "lowest_empty_eV": 0.69}, "etchant_with_its_waters": {"molecules": "HF + H₂O", "highest_filled_eV": -12.33}}, "mechanism": "associative: the centre takes a new group, and the bond breaks afterwards", "lowest_path_found": [{"point": "the reactants' complex", "molecules": "Si₂H₆O₃ + HF + H₂O", "free_energy_at_25_C_kJ_per_mol": {"ωB97M-V": 19.3, "PBE0-D3(BJ)": 15.3, "r²SCAN-D4": 13.0, "LC-ωPBE-D3(BJ)": 20.8, "CCSD(T)": 21.6, "ωB97M-V in C-PCM": 19.0}, "energy_without_thermal_terms_by_ωB97M-V_kJ_per_mol": -24.7, "centre": "Si2", "centre's_charge": 1.56, "centre's_neighbours": [{"atoms": "Si2–Si5", "group": "SiH₃, which leaves", "length_ang": 2.34, "bond_order": 0.9, "charge": 0.3}, {"atoms": "Si2–O1", "group": "OH", "length_ang": 1.642, "bond_order": 0.77, "charge": -0.91, "hydrogen_bonds_accepted": 0, "angle_from_the_leaving_atom": 107}, {"atoms": "Si2–O3", "group": "OH", "length_ang": 1.638, "bond_order": 0.76, "charge": -0.93, "hydrogen_bonds_accepted": 0, "angle_from_the_leaving_atom": 114}, {"atoms": "Si2–O4", "group": "OH", "length_ang": 1.666, "bond_order": 0.69, "charge": -0.89, "hydrogen_bonds_accepted": 1, "angle_from_the_leaving_atom": 111}]}, {"point": "saddle 1", "what": "Between the two ends of its descents, Si2–F6 forms, H14 moves from F6 to O7 and H16 moves from O7 to O4.", "unstable_mode_per_cm": "158i", "that_mode_mostly_changes": ["F6–H14", "O4–H16", "Si2–F6"], "free_energy_at_25_C_kJ_per_mol": {"ωB97M-V": 75.5, "PBE0-D3(BJ)": 79.6, "r²SCAN-D4": 69.4, "LC-ωPBE-D3(BJ)": 80.5, "CCSD(T)": 86.5, "ωB97M-V in C-PCM": 83.9}, "energy_without_thermal_terms_by_ωB97M-V_kJ_per_mol": 19.7, "centre": "Si2", "centre's_charge": 1.54, "centre's_neighbours": [{"atoms": "Si2–Si5", "group": "SiH₃, which leaves", "length_ang": 2.338, "bond_order": 0.89, "charge": 0.3}, {"atoms": "Si2–O1", "group": "OH", "length_ang": 1.708, "bond_order": 0.65, "charge": -0.95, "hydrogen_bonds_accepted": 0, "angle_from_the_leaving_atom": 97}, {"atoms": "Si2–O3", "group": "OH", "length_ang": 1.671, "bond_order": 0.72, "charge": -0.92, "hydrogen_bonds_accepted": 0, "angle_from_the_leaving_atom": 124}, {"atoms": "Si2–O4", "group": "OH", "length_ang": 1.714, "bond_order": 0.62, "charge": -0.84, "hydrogen_bonds_accepted": 1, "angle_from_the_leaving_atom": 118}, {"atoms": "Si2–F6", "group": "F", "length_ang": 1.982, "bond_order": 0.3, "charge": -0.64, "hydrogen_bonds_accepted": 1, "angle_from_the_leaving_atom": 81}], "other_changing_bonds": [{"atoms": "O4–H16", "length_ang": 1.472, "bond_order": 0.21}, {"atoms": "F6–H14", "length_ang": 1.487, "bond_order": 0.17}, {"atoms": "O7–H14", "length_ang": 1.029, "bond_order": 0.64}, {"atoms": "O7–H16", "length_ang": 1.051, "bond_order": 0.6}]}, {"point": "intermediate 1", "what": "an adduct", "molecules": "Si₂H₇O₃F + H₂O", "free_energy_at_25_C_kJ_per_mol": {"ωB97M-V": 15.0, "PBE0-D3(BJ)": 21.8, "r²SCAN-D4": 15.6, "LC-ωPBE-D3(BJ)": 20.7, "CCSD(T)": 20.5, "ωB97M-V in C-PCM": 17.5}, "energy_without_thermal_terms_by_ωB97M-V_kJ_per_mol": -35.9, "centre": "Si2", "centre's_charge": 1.57, "centre's_neighbours": [{"atoms": "Si2–Si5", "group": "SiH₃, which leaves", "length_ang": 2.342, "bond_order": 0.89, "charge": 0.29}, {"atoms": "Si2–O1", "group": "OH", "length_ang": 1.667, "bond_order": 0.72, "charge": -0.92, "hydrogen_bonds_accepted": 0, "angle_from_the_leaving_atom": 119}, {"atoms": "Si2–O3", "group": "OH", "length_ang": 1.667, "bond_order": 0.72, "charge": -0.92, "hydrogen_bonds_accepted": 0, "angle_from_the_leaving_atom": 120}, {"atoms": "Si2–O4", "group": "OH₂", "length_ang": 2.049, "bond_order": 0.3, "charge": -0.72, "hydrogen_bonds_accepted": 0, "angle_from_the_leaving_atom": 84}, {"atoms": "Si2–F6", "group": "F", "length_ang": 1.698, "bond_order": 0.52, "charge": -0.64, "hydrogen_bonds_accepted": 0, "angle_from_the_leaving_atom": 97}], "imaginary_modes_counted_as_real_per_cm": ["82i"]}, {"point": "saddle 2", "what": "Between the two ends of its descents, Si2–Si5 breaks and H10 moves from O4 to Si5.", "unstable_mode_per_cm": "111i", "that_mode_mostly_changes": ["Si2–Si5", "Si5–H10"], "free_energy_at_25_C_kJ_per_mol": {"ωB97M-V": 95.3, "PBE0-D3(BJ)": 99.6, "r²SCAN-D4": 92.1, "LC-ωPBE-D3(BJ)": 116.0, "CCSD(T)": 106.2, "ωB97M-V in C-PCM": 110.2}, "energy_without_thermal_terms_by_ωB97M-V_kJ_per_mol": 55.0, "centre": "Si2", "centre's_charge": 1.96, "centre's_neighbours": [{"atoms": "Si2–Si5", "group": "SiH₃, which leaves", "length_ang": 3.339, "bond_order": 0.17, "charge": -0.29}, {"atoms": "Si2–O1", "group": "OH", "length_ang": 1.629, "bond_order": 0.77, "charge": -0.9, "hydrogen_bonds_accepted": 0, "angle_from_the_leaving_atom": 81}, {"atoms": "Si2–O3", "group": "OH", "length_ang": 1.629, "bond_order": 0.77, "charge": -0.9, "hydrogen_bonds_accepted": 0, "angle_from_the_leaving_atom": 81}, {"atoms": "Si2–O4", "group": "OH", "length_ang": 1.663, "bond_order": 0.66, "charge": -0.83, "hydrogen_bonds_accepted": 1, "angle_from_the_leaving_atom": 76}, {"atoms": "Si2–F6", "group": "F", "length_ang": 1.613, "bond_order": 0.6, "charge": -0.6, "hydrogen_bonds_accepted": 0, "angle_from_the_leaving_atom": 175}], "other_changing_bonds": [{"atoms": "Si5–H10", "length_ang": 2.588, "bond_order": 0.07}]}, {"point": "the products' complex", "molecules": "SiH₃O₃F + SiH₄ + H₂O", "free_energy_at_25_C_kJ_per_mol": {"ωB97M-V": -117.2, "PBE0-D3(BJ)": -95.8, "r²SCAN-D4": -112.3, "LC-ωPBE-D3(BJ)": -101.5, "CCSD(T)": -114.5, "ωB97M-V in C-PCM": -116.0}, "energy_without_thermal_terms_by_ωB97M-V_kJ_per_mol": -155.7, "centre": "Si2", "centre's_charge": 2.01, "centre's_neighbours": [{"atoms": "Si2–Si5", "group": "SiH₄, which leaves", "length_ang": 4.059, "bond_order": 0, "charge": 0.58}, {"atoms": "Si2–O1", "group": "OH", "length_ang": 1.628, "bond_order": 0.76, "charge": -0.92, "hydrogen_bonds_accepted": 0}, {"atoms": "Si2–O3", "group": "OH", "length_ang": 1.627, "bond_order": 0.76, "charge": -0.91, "hydrogen_bonds_accepted": 0}, {"atoms": "Si2–O4", "group": "OH", "length_ang": 1.607, "bond_order": 0.8, "charge": -0.94, "hydrogen_bonds_accepted": 0}, {"atoms": "Si2–F6", "group": "F", "length_ang": 1.612, "bond_order": 0.61, "charge": -0.59, "hydrogen_bonds_accepted": 0}]}], "barrier": {"at_25_C_kJ_per_mol": {"ωB97M-V": 95.3, "PBE0-D3(BJ)": 99.6, "r²SCAN-D4": 92.1, "LC-ωPBE-D3(BJ)": 116.0, "CCSD(T)": 106.2, "ωB97M-V in C-PCM": 110.2}, "range_over_the_methods_kJ_per_mol": 23.9, "that_range_as_percent_of_ωB97M-V's_barrier": 25, "by_ωB97M-V_it_runs": "from the separate reactants to saddle 2", "its_parts_by_ωB97M-V_kJ_per_mol": {"energy_in_a_vacuum": 131.3, "the_continuum": -76.2, "zero_point_energy": 1.3, "thermal_enthalpy": 1.3, "minus_T_times_entropy": 37.7}, "the_same_rise_by_the_structures'_B3LYP-D4_kJ_per_mol": 120.7}, "rates": [{"celsius": 25, "barrier_by_ωB97M-V_kJ_per_mol": 95.3, "log10_of_the_rate_per_second_with_1_mol_per_L_of_etchant": {"ωB97M-V": -3.9, "PBE0-D3(BJ)": -4.7, "r²SCAN-D4": -3.3, "LC-ωPBE-D3(BJ)": -7.5, "CCSD(T)": -5.8, "ωB97M-V in C-PCM": -6.5}, "log10_of_the_dilute_rate_constant_from_the_separate_reactants_by_ωB97M-V_L_per_mol_s": -3.9}, {"celsius": 80, "barrier_by_ωB97M-V_kJ_per_mol": 103.1, "log10_of_the_rate_per_second_with_1_mol_per_L_of_etchant": {"ωB97M-V": -2.4, "PBE0-D3(BJ)": -3.0, "r²SCAN-D4": -1.9, "LC-ωPBE-D3(BJ)": -5.4, "CCSD(T)": -4.0, "ωB97M-V in C-PCM": -4.6}}], "another_path": {"mechanism": "associative: the centre takes a new group, and the bond breaks afterwards", "points": ["the reactants' complex", "saddle 1", "intermediate 1", {"point": "saddle 3", "what": "Between the two ends of its descents, Si2–Si5 breaks and H15 moves from O3 to O7.", "unstable_mode_per_cm": "46i", "that_mode_mostly_changes": ["Si2–Si5"], "free_energy_at_25_C_kJ_per_mol": {"ωB97M-V": 98.1, "PBE0-D3(BJ)": 103.6, "r²SCAN-D4": 96.3, "LC-ωPBE-D3(BJ)": 120.9, "CCSD(T)": 109.3, "ωB97M-V in C-PCM": 114.8}, "energy_without_thermal_terms_by_ωB97M-V_kJ_per_mol": 55.5, "centre": "Si2", "centre's_charge": 1.98, "centre's_neighbours": [{"atoms": "Si2–Si5", "group": "SiH₃, which leaves", "length_ang": 3.4, "bond_order": 0.12, "charge": -0.31}, {"atoms": "Si2–O1", "group": "OH", "length_ang": 1.626, "bond_order": 0.77, "charge": -0.91, "hydrogen_bonds_accepted": 0, "angle_from_the_leaving_atom": 78}, {"atoms": "Si2–O3", "group": "OH", "length_ang": 1.659, "bond_order": 0.67, "charge": -0.83, "hydrogen_bonds_accepted": 1, "angle_from_the_leaving_atom": 72}, {"atoms": "Si2–O4", "group": "OH", "length_ang": 1.627, "bond_order": 0.77, "charge": -0.91, "hydrogen_bonds_accepted": 0, "angle_from_the_leaving_atom": 82}, {"atoms": "Si2–F6", "group": "F", "length_ang": 1.605, "bond_order": 0.62, "charge": -0.59, "hydrogen_bonds_accepted": 0, "angle_from_the_leaving_atom": 172}], "other_changing_bonds": [{"atoms": "O3–H15", "length_ang": 1.423, "bond_order": 0.23}, {"atoms": "O7–H15", "length_ang": 1.062, "bond_order": 0.58}]}, {"point": "intermediate 2", "what": "an intermediate with the bond broken and a new group on the centre", "molecules": "SiH₃O₃F + SiH₃⁻ + H₃O⁺", "free_energy_at_25_C_kJ_per_mol": {"ωB97M-V": 89.0, "PBE0-D3(BJ)": 90.4, "r²SCAN-D4": 80.7, "LC-ωPBE-D3(BJ)": 110.6, "CCSD(T)": 99.3, "ωB97M-V in C-PCM": 104.3}, "energy_without_thermal_terms_by_ωB97M-V_kJ_per_mol": 42.4, "centre": "Si2", "centre's_charge": 2.02, "centre's_neighbours": [{"atoms": "Si2–Si5", "group": "SiH₃, which leaves", "length_ang": 4.236, "bond_order": 0, "charge": -0.19}, {"atoms": "Si2–O1", "group": "OH", "length_ang": 1.655, "bond_order": 0.68, "charge": -0.85, "hydrogen_bonds_accepted": 1, "angle_from_the_leaving_atom": 80}, {"atoms": "Si2–O3", "group": "OH", "length_ang": 1.598, "bond_order": 0.84, "charge": -0.95, "hydrogen_bonds_accepted": 0, "angle_from_the_leaving_atom": 41}, {"atoms": "Si2–O4", "group": "OH", "length_ang": 1.622, "bond_order": 0.78, "charge": -0.91, "hydrogen_bonds_accepted": 0, "angle_from_the_leaving_atom": 154}, {"atoms": "Si2–F6", "group": "F", "length_ang": 1.607, "bond_order": 0.62, "charge": -0.59, "hydrogen_bonds_accepted": 0, "angle_from_the_leaving_atom": 94}]}, {"point": "saddle 4", "what": "Between the two ends of its descents, H9 moves from O3 to Si5.", "unstable_mode_per_cm": "907i", "that_mode_mostly_changes": ["Si5–H9", "O3–H9"], "free_energy_at_25_C_kJ_per_mol": {"ωB97M-V": 90.0, "PBE0-D3(BJ)": 88.8, "r²SCAN-D4": 75.3, "LC-ωPBE-D3(BJ)": 108.1, "CCSD(T)": 102.0, "ωB97M-V in C-PCM": 107.5}, "energy_without_thermal_terms_by_ωB97M-V_kJ_per_mol": 52.6, "centre": "Si2", "centre's_charge": 2.0, "centre's_neighbours": [{"atoms": "Si2–Si5", "group": "SiH₃, which leaves", "length_ang": 4.13, "bond_order": 0, "charge": -0.03}, {"atoms": "Si2–O1", "group": "OH", "length_ang": 1.661, "bond_order": 0.66, "charge": -0.85, "hydrogen_bonds_accepted": 1, "angle_from_the_leaving_atom": 82}, {"atoms": "Si2–O3", "group": "OH", "length_ang": 1.585, "bond_order": 0.91, "charge": -1.0, "hydrogen_bonds_accepted": 0, "angle_from_the_leaving_atom": 39}, {"atoms": "Si2–O4", "group": "OH", "length_ang": 1.629, "bond_order": 0.77, "charge": -0.91, "hydrogen_bonds_accepted": 0, "angle_from_the_leaving_atom": 154}, {"atoms": "Si2–F6", "group": "F", "length_ang": 1.618, "bond_order": 0.61, "charge": -0.59, "hydrogen_bonds_accepted": 0, "angle_from_the_leaving_atom": 94}], "other_changing_bonds": [{"atoms": "O3–H9", "length_ang": 1.172, "bond_order": 0.44}, {"atoms": "Si5–H9", "length_ang": 1.902, "bond_order": 0.47}]}, "the products' complex"], "barrier_at_25_C_kJ_per_mol": {"ωB97M-V": 98.1, "PBE0-D3(BJ)": 103.6, "r²SCAN-D4": 96.3, "LC-ωPBE-D3(BJ)": 120.9, "CCSD(T)": 109.3, "ωB97M-V in C-PCM": 114.8}}, "net_reaction": {"about": "That bond's reaction with the neutral reagent, between separate molecules in the continuum with no explicit water, each at 1 mol/L but for water, which is pure. Against eight measured equilibria, ωB97M-V's net reactions are 28 kJ/mol (109%) too favourable for the four in which HF replaces a borate's OH, and 6 (47%) off on average for the rest. Against the NBS tables (Wagman et al., J. Phys. Chem. Ref. Data 11, Suppl. 2, 1982), ωB97M-V in SMD hydrates a lone HF 14 kJ/mol (43%) too weakly, and a water 4 kJ/mol (16%) too strongly, which by itself makes the side with HF too high.", "smiles": "F + O[Si](O)(O)[SiH3] >> O[Si](O)(O)F + [SiH4]", "free_energy_at_25_C_kJ_per_mol": {"ωB97M-V": -163.8, "PBE0-D3(BJ)": -142.8, "r²SCAN-D4": -160.7, "LC-ωPBE-D3(BJ)": -148.9, "CCSD(T)": -160.9, "ωB97M-V in C-PCM": -165.5}, "energy_without_thermal_terms_by_ωB97M-V_kJ_per_mol": -155.5}, "starts_in_the_search": 9879, "series": ["Si–SiH₃, with OH or SiH₃ on the centre, in which what changes is the number of SiH₃ groups on the centre", "Si–SiH₃, with H or OH on the centre, in which what changes is the number of OH groups on the centre", "Si–SiH₃, with OH or F on the centre, in which what changes is the number of F groups on the centre", "M(OH)₃–M′H₃, in which what changes is the elements M and M′", "Si(OH)₃ bound to a larger piece of Si or SiGe, in which what changes is the group that leaves", "Si(OH)₃ bound to a substituted Si, in which what changes is the group that leaves", "Si(OH)₃ bound to a dopant, in which what changes is the group that leaves", "Si(OH)₃–SiH₃ with each etchant"], "structures_ang": {"the separate cluster": ["O -1.732 -1.015 0.006", "Si -0.203 -0.495 -0.323", "O 0.936 -1.598 0.124", "O -0.298 -0.325 -1.960", "Si 0.374 1.481 0.791", "H -1.951 -1.254 0.920", "H 0.886 -2.505 -0.220", "H 0.492 -0.037 -2.441", "H 0.319 1.281 2.263", "H -0.574 2.564 0.421", "H 1.750 1.904 0.418"], "the reactants' complex": ["O 1.801 0.491 2.004", "Si 0.841 0.111 0.727", "O 0.295 -1.419 0.940", "O -0.530 1.057 0.683", "Si 2.142 0.398 -1.196", "F -1.949 -2.231 -0.443", "O -2.868 -0.003 -0.260", "H 1.463 0.391 2.909", "H -0.456 -1.766 0.412", "H -0.434 2.014 0.554", "H 2.543 1.822 -1.349", "H 1.353 -0.005 -2.390", "H 3.366 -0.441 -1.125", "H -2.386 -1.308 -0.407", "H -3.098 0.383 -1.121", "H -2.082 0.505 0.064"], "saddle 1": ["O 1.529 0.880 1.637", "Si 0.529 -0.117 0.676", "O 0.611 -1.462 1.664", "O -0.912 0.793 0.857", "Si 1.731 0.104 -1.317", "F -0.597 -1.250 -0.497", "O -2.679 -0.008 -0.650", "H 1.366 0.857 2.593", "H 0.085 -2.209 1.345", "H -0.816 1.625 1.345", "H 2.922 0.994 -1.217", "H 0.864 0.653 -2.396", "H 2.218 -1.225 -1.781", "H -1.941 -0.704 -0.823", "H -2.805 0.516 -1.463", "H -2.105 0.553 0.029"], "intermediate 1": ["O 0.722 0.854 1.410", "Si 0.257 -0.672 0.925", "O -0.974 -1.406 1.776", "O -1.316 0.281 0.022", "Si 0.776 -1.384 -1.245", "F 1.514 -1.496 1.713", "O -0.762 2.611 -1.098", "H 1.547 0.867 1.919", "H -0.670 -2.052 2.430", "H -2.084 0.409 0.604", "H 2.128 -2.000 -1.333", "H 0.731 -0.247 -2.205", "H -0.214 -2.396 -1.706", "H -1.115 1.172 -0.398", "H 0.086 2.939 -0.759", "H -0.626 2.520 -2.055"], "saddle 2": ["O -1.931 -1.099 0.075", "Si -1.160 0.335 0.134", "O -1.160 1.149 1.545", "O 0.232 0.449 -0.768", "Si 1.054 -1.527 1.800", "F -2.137 1.255 -0.761", "O 0.736 1.546 -2.924", "H -1.475 -1.836 0.514", "H -0.578 0.789 2.235", "H 0.944 -0.083 -0.344", "H 0.515 -2.931 2.034", "H 1.168 -1.094 3.255", "H 2.512 -1.890 1.566", "H 0.746 2.516 -2.803", "H 0.031 1.342 -3.569", "H 0.503 1.078 -1.988"], "the products' complex": ["O -1.375 -1.277 0.620", "Si -0.194 -1.780 -0.381", "O -0.627 -1.899 -1.945", "O 1.092 -0.835 -0.191", "Si -0.319 2.249 -0.851", "F 0.166 -3.308 -0.013", "O 1.667 0.362 2.099", "H -2.229 -1.737 0.629", "H 1.299 -0.409 0.689", "H 1.742 -0.249 2.850", "H -0.972 3.546 -1.162", "H -0.953 1.184 -1.666", "H 1.124 2.338 -1.179", "H -0.868 -1.093 -2.426", "H -0.491 1.949 0.590", "H 0.938 0.958 2.337"], "saddle 3": ["O -2.092 -0.937 -0.841", "Si -1.373 -0.158 0.392", "O -0.085 0.792 -0.047", "O -1.158 -0.994 1.771", "Si 1.122 -2.214 -0.659", "F -2.438 0.970 0.805", "O 0.272 3.209 0.409", "H 0.414 3.686 -0.433", "H 0.711 0.317 -0.372", "H -0.592 -1.780 1.670", "H 2.166 -2.942 0.174", "H 1.446 -2.842 -2.006", "H 1.938 -0.925 -0.870", "H -1.542 -1.684 -1.153", "H 0.135 2.175 0.208", "H 1.076 3.328 0.952"], "intermediate 2": ["O -1.004 1.371 -0.287", "Si -0.733 1.264 1.342", "O -0.303 -0.233 1.699", "O -1.987 1.807 2.215", "Si 1.958 -1.707 -0.028", "F 0.424 2.330 1.673", "O -0.439 -0.276 -2.134", "H -0.692 0.387 -1.378", "H 0.458 -0.722 1.178", "H -2.814 1.303 2.247", "H 2.178 -3.209 -0.077", "H 1.630 -1.564 -1.533", "H 3.404 -1.260 -0.157", "H -1.280 2.218 -0.676", "H 0.370 -0.796 -1.835", "H -1.171 -0.913 -2.248"], "saddle 4": ["O -1.037 1.349 -0.336", "Si -0.739 1.176 1.289", "O -0.276 -0.306 1.608", "O -2.091 1.690 2.037", "Si 1.892 -1.710 -0.056", "F 0.428 2.245 1.629", "O -0.534 -0.262 -2.198", "H -0.768 0.403 -1.421", "H 0.581 -0.837 1.011", "H -2.119 1.740 3.005", "H 2.085 -3.207 -0.012", "H 1.581 -1.577 -1.553", "H 3.325 -1.232 -0.093", "H -1.327 2.207 -0.687", "H 0.271 -0.785 -1.922", "H -1.272 -0.895 -2.302"]}, "run_times": ["search by a learned potential (OrbMol-v2) plus a model of solvation, 2 runs (11 to 16 atoms): 36 to 955 s each on 16 vCPUs (AMD EPYC).", "convergence of saddles, with the descents to their ends, by B3LYP-D4 in C-PCM water, in PySCF, 4 runs (16 atoms): 311 to 458 s each on 4 vCPUs (AMD EPYC).", "relaxation of the lowest candidates by B3LYP-D4 in C-PCM water, in PySCF, 10 runs (2 to 16 atoms): 12 to 341 s each on 4 vCPUs (AMD EPYC, Intel Xeon).", "vibrations by B3LYP-D4 in C-PCM water, in PySCF, 8 runs (16 atoms): 133 to 194 s each on 16 vCPUs (AMD EPYC, Intel Xeon).", "vibrations by B3LYP-D4 in C-PCM water, in PySCF, 5 runs (2 to 11 atoms): 7 to 167 s each on 4 vCPUs (AMD EPYC).", "search by a learned potential (OrbMol-v2) plus a model of solvation, 4 runs (2 to 8 atoms): 11 to 243 s each on 4 vCPUs (AMD EPYC).", "def2-TZVPD single points in PySCF, in four functionals in SMD water, and in ωB97M-V also in C-PCM and a vacuum, 13 runs (2 to 16 atoms): 11 to 282 s each on 4 vCPUs (AMD EPYC, Intel Xeon)."]}